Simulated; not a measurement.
{"formula": "Tl2ZnSiTe4", "space_group": "I-42m", "property": "electric field gradients and quadrupole couplings", "method": {"name": "r²SCAN+rVV10", "program": "dft", "known_error": "In our tests on 74 crystals, 83 quadrupole couplings of various elements lay typically 10% from the measured ones, and within 25% four times in five, though small ones can be far off."}, "notes": ["The gradients are for atoms at rest. Vzz is the tensor's principal value of largest size. A coupling is the size of eQVzz/h, for the isotope's tabulated quadrupole moment Q (Stone, IAEA, INDC(NDS)-0833, 2021).", "Spin–orbit coupling is left out, which can move the gradients at and beside Tl and Te. In our tests it moved some heavy elements' by next to nothing, and Bi's in Bi₂Se₃ by over half.", "We haven't compared a gradient at Tl with measurement, so the known error doesn't cover it.", "The remaining notes are on the crystal's structure and ground state.", "The ground state's two gaps alone don't show whether spin–orbit coupling has inverted the bands.", "Without spin–orbit coupling, a narrow gap in r²SCAN+rVV10 of a compound of Sb, Te, Hg or Tl can be too wide as well as too narrow.", "With spin–orbit coupling a gap in r²SCAN+rVV10 is usually too narrow, unless the bands are inverted, so it needn't be nearer the real one than the gap without."], "structure": {"cell": {"a": 8.449, "c": 6.776}, "sites": [["Tl", "4c", 0, 0.5, 0], ["Zn", "2a", 0, 0, 0], ["Si", "2b", 0, 0, 0.5], ["Te", "8i", 0.1658, 0.1658, 0.2654]], "relaxed_in": "r²SCAN+rVV10", "starting_structure": "a calculated one, made by putting other elements into a structure from the Materials Project or the Crystallography Open Database and relaxing it with the learned potential PET-OMat"}, "values": {"sites": {"Tl": {"Vzz_1e21_V_per_m2": -4.99, "asymmetry": 0.06}, "Zn": {"Vzz_1e21_V_per_m2": -0.8, "asymmetry": 0.0, "Vzz_axis": "along c", "isotope": "67Zn", "quadrupole_coupling_size_MHz": 2.37, "highest_NQR_line_MHz": 0.71}, "Si": {"Vzz_1e21_V_per_m2": 0.014, "asymmetry": 0.0}, "Te": {"Vzz_1e21_V_per_m2": 38.1, "asymmetry": 0.36}}}, "ground_state": {"method": "r²SCAN+rVV10", "program": "dft", "energy_above_hull_meV_per_atom": 0, "magnetic_order": "none"}, "run_times": {"this_property": ["r²SCAN+rVV10 single point with electric field gradients (8 atoms, 192 k-points): 43 s on 4 vCPUs (Intel Xeon)."]}}